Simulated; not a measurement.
{"formula": "CoCr2O4", "space_group": "Fd-3m", "property": "relaxed structure and ground state", "method": {"name": "vdW-DF2", "program": "VASP 6.6.1", "in_general": "The crystal is relaxed with density functional theory in VASP, a plane-wave PAW code, using vdW-DF2, a nonlocal van der Waals functional, with spin. DFT starts from a learned potential's guess (PET-MAD or PET-OMat) where that lies near the starting structure, and from the starting structure too where the guess goes far. A few collinear magnetic orders are tried wherever a moment survives, and the relaxation keeps the starting symmetry unless such an order lowers it. All this is at 0 K, for perfectly ordered crystals, without zero-point energy, spin–orbit coupling or a Hubbard U. VASP gives the energies, forces and stresses, and our own optimiser moves the atoms and the cell, with the stress corrected for the finite cutoff.", "caveats": ["This functional's exchange is a GGA's, which makes a magnetic insulator's gap far too narrow, or closes it. In our test rev-vdW-DF2 gave NiCl₂ 1.0 eV, where HSE06 gave 4.2."]}, "notes": ["This functional's exchange is a GGA's, which makes a magnetic insulator's gap far too narrow, or closes it. In our test rev-vdW-DF2 gave NiCl₂ 1.0 eV, where HSE06 gave 4.2."], "structure": {"origin_choice": 2, "cell": {"a": 8.522}, "sites": [["Co", "8a", 0.125, 0.125, 0.125], ["Cr", "16d", 0.5, 0.5, 0.5], ["O", "32e", 0.2619, 0.2619, 0.2619]], "relaxed_in": "vdW-DF2", "starting_structure": "a measured one from the Crystallography Open Database", "before_relaxation": {"space_group": "Fd-3m", "origin_choice": 2, "cell": {"a": 8.335}, "sites": [["Co", "8a", 0.125, 0.125, 0.125], ["Cr", "16d", 0.5, 0.5, 0.5], ["O", "32e", 0.261, 0.261, 0.261]]}}, "values": {"volume_Å3_per_atom": 11.05, "density_g_per_cm3": 4.87, "formation_energy_eV_per_atom": -2.029, "band_gap_eV": 0.92, "least_direct_gap_eV": 1.01, "magnetic_order": "ferrimagnetic", "net_spin_moment_μB_per_formula_unit": 3.0, "largest_atomic_spin_moment_μB": 2.39}, "measured": ["Measured at an unlisted temperature: a = 8.335 Å (Polyhedron, 1986; COD 9013147). The relaxed volume is 6.9% larger. In the measured cell, the relaxed fractional coordinates put every atom within 0.02 Å of its measured place."], "notes_on_the_results": {"notes": ["Relaxed CoCr₂O₄: space group Fd-3m, 14 atoms in the primitive cell, 11.05 Å³ per atom, 4.87 g/cm³", "Neighbours: Co has 4 O at 2.02 Å [CoO₄ tetrahedron]. Cr has 6 O at 2.03 Å [CrO₆ octahedron, angles 84 to 96°]. O has 1 Co at 2.02 Å and 3 Cr at 2.03 Å. The shortest Cr–Cr distance is 3.01 Å, Co–Cr 3.53 Å and Co–Co 3.69 Å.", "Formation energy: −2.029 eV per atom, from ferromagnetic hcp Co (space group P6_3/mmc), antiferromagnetic bcc Cr (space group Im-3m) and O₂ molecules.", "Magnetism: undecided, since the lowest states are too close to rank with confidence. One has opposed spins and no net moment, and the results here are for another, which is ferrimagnetic, with a net moment of 3.00 μB per formula unit (μ₀M = 0.452 T). Spins are parallel out to 3.01 Å, and opposed in all of the Co–Cr pairs at 3.53 Å and in none of the Co–Co pairs at 3.69 Å. The moments within atomic spheres, whose radii are about 0.4 of each atom's shortest bond and so grow with it, are Co −2.27, Cr 2.39, O −0.04 μB.", "This is the lowest state found from 11 collinear starts. On the structure relaxed from parallel spins, rougher runs with fewer k-points give the states these energies in meV per Co or Cr atom, by the share of pairs that are opposed: this order (none of Cr–Cr at 3.03 Å, all of Co–Cr at 3.55 Å and none of Co–Co at 3.71 Å), −113; half of Cr–Cr at 3.03 Å, 3/4 of Co–Cr at 3.55 Å and none of Co–Co at 3.71 Å, −109; 2/3 of Cr–Cr at 3.03 Å, half of Co–Cr at 3.55 Å and all of Co–Co at 3.71 Å, −94; parallel, 0. With each relaxed and with the full k-points, this state lies 116 meV per Co or Cr atom below parallel spins. The gap depends on the order: in vdW-DF2 and on the same k-points, the other state, with opposed spins and no net moment, has a gap that is 0.07 eV narrower. The list leaves out further states, from −94 up.", "Band gap (vdW-DF2): 0.92 eV, indirect, from a point near k = (0.8, 0.46, 0.18) to Γ. Both edges belong to the majority spin. The least direct gap within one spin is 1.01 eV, at a point near k = (0.89, 0, 0). Here k is in the reciprocal axes of the conventional cell."]}, "run_times": {"this_calculation": ["VASP, vdW-DF2 single point, 14 runs (14 atoms): from 55 s (4×4×4 k-mesh, light settings) to 9.9 min (5×5×5 k-mesh, spin-polarised) on 16 vCPUs, summing to 35 min.", "VASP, vdW-DF2 single point, 2 runs (28 atoms, 32 k-points, spin-polarised, light settings): 1.7 to 5.4 min each on 32 vCPUs (AMD EPYC).", "The learned potential PET-OMat, finite-difference Hessian to precondition DFT's relaxation, 3 runs (14 atoms): 5 s each on 4 vCPUs (AMD EPYC), summing to 15 s.", "VASP, vdW-DF2 relaxation, 3 runs (14 atoms, 4×4×4 k-mesh, spin-polarised): from 3.5 min (3 steps) to 5.9 min (4 steps) on 16 vCPUs, summing to 13 min.", "VASP, vdW-DF2 single point with band energies (14 atoms, 5×5×5 k-mesh, bands at 86 k-points, spin-polarised): 7.4 min on 16 vCPUs (AMD EPYC).", "Together these used 19 vCPU-hours."]}}